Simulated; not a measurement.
{"material": "amorphous Si₄O₅N₂", "defect": "Ta in place of Si", "method": "These results are calculated by density functional theory, in the hybrid HSE06 unless a key names another functional. The film is modelled by 6 periodic cells, with no surface, which were chosen from 32 for a low energy, a wide gap and few dangling bonds. First learned NEP potentials quenched them from the melt at about 4 K/ps and a chosen density, with springs against gas molecules, and the learned PET-MAD-S 1.6 annealed those. r²SCAN then aged each by keeping whichever of over 100 local disturbances lowered it, and r²SCAN+rVV10 relaxed it to zero stress. Plain r²SCAN then relaxed its atoms once more. Each site is a random Si atom of a cell. The film only relaxes about the defect, and isn't melted or annealed with it, so an impurity that was there during growth may be bonded otherwise. Our plane-wave PAW DFT code relaxed each charge at fixed volume and spin, first in r²SCAN (500 eV) from distorted starts and from the neighbouring charges' structures, and then in HSE06 (450 eV) from the best of those, at the k-point (¼, ¼, ¼), with Γ too for the band edges. Spin–orbit coupling and zero-point motion are left out. Charged cells have Kumagai and Oba's correction, and vertical levels that of Gake et al., both in our own code, with the film's dielectric constants from perturbation theory in r²SCAN, at Γ in one to three of its cells.", "known_error": "In our tests, mostly on vacancies, H and main-group guests in oxides and nitrides, a site's thermodynamic level in HSE06 moved by 0.05 eV in VASP at the same structures (root mean square), by 0.2 in a cell four times as large, and by 0.2 with 60% more starts, which moved a mean of six sites by 0.1. Most hardly moved, and a few by 1 eV or more. Those starts moved HSE06's vertical levels by 0.4 eV, and formation energies in both HSE06 and r²SCAN by 0.2, apart from two sites in Si₃N₄. Where we compared them, HSE06's gaps of such cells lay from about 1.5 eV under measured ones (SiO₂ and AlN) to about 1 over (Nb₂O₅), so whether a level near an edge is in a real film's gap isn't settled.", "check_against_measurements": "We found no measured level of an identified defect in an amorphous nitride. In HSE06, eleven vertical levels in amorphous oxides were 0.9 eV from measured absorption, photoemission and detrapping energies (root mean square), which misses our bar of 0.6, though an absorption also has the attraction that these leave out. The error in a change was 1.2 eV, against 2.1 for predicting none. HSE06's thermodynamic levels in two silicate glasses failed against redox potentials in melts: under 80% of pairs were in order, and changes were worse than predicting none. A melt compensates each charge and these cells don't, and the errors follow the defect's charge, by about 1 eV for each unit.", "warnings": ["Some of these results are doubtful; see the notes after them."], "definitions": "A level is the Fermi level at which two relaxed charges are equal in energy, whatever barrier lies between them. A vertical level keeps the atoms of its first charge, and has no attraction between electron and hole. Each method's edges are its own highest filled and lowest empty levels of the same cell with nothing added. They can be tail states, and they and the film's own traps can lie on the miscoordinated atoms that a fast quench leaves. U is the level at which a charge gains an electron less that at which it loses one. It is given only at sites where every carrier is on or beside the defect, and the spin on the Ta changes in both steps with no bond between anions made or broken, so its mean needn't be the difference of the mean levels. A carrier counts as spread if under about half of it lies in a sphere of 15 atoms' volume. So small a cell can't hold a shallow, hydrogen-like state. A state with no unpaired electron is spin-restricted. Each method has its own state of each charge, which is the lowest that it found, except that one with a spread carrier has to be 0.7 eV lower to count, and one with a carrier trapped elsewhere 0.5 eV. Charges that weren't tried can be lower, as the film itself can trap further carriers. A bond is any contact within 0.45 Å of the covalent radii's sum that no third atom bridges at over 80°. Formation energies have the Fermi level at the method's own valence edge, and exchange atoms with bcc Ta and Si. They leave out what the glass itself gained, where undoing the defect shows a gain. If the Ta held all the change, its formal valence would be the charge plus 4.", "charges_tried": ["+1", "0", "−1"], "sites": 6, "levels": [{"charges": "+1/0", "above_valence_edge_in_hse06_ev": {"mean": 3.07, "standard_deviation": 0.29, "sites": 6}, "below_conduction_edge_in_hse06_ev": {"mean": 2.39, "standard_deviation": 0.1, "sites": 6}, "above_valence_edge_by_site_in_hse06_ev": [3.49, 3.05, 2.74, 3.1, 2.78, 3.25], "above_valence_edge_in_r2scan_ev": {"mean": 2.43, "standard_deviation": 0.27, "sites": 6}}, {"charges": "0/−1", "above_valence_edge_in_hse06_ev": {"mean": 3.93, "standard_deviation": 0.66, "sites": 6}, "below_conduction_edge_in_hse06_ev": {"mean": 1.52, "standard_deviation": 0.5, "sites": 6}, "above_valence_edge_by_site_in_hse06_ev": [4.69, 4.07, 2.99, 3.35, 3.94, 4.54], "above_valence_edge_in_r2scan_ev": {"mean": 3.15, "standard_deviation": 0.71, "sites": 6}}], "vertical_levels": [{"from_charge": "+1", "to_charge": "0", "above_valence_edge_in_hse06_ev": {"mean": 4.32, "standard_deviation": 0.35, "sites": 6}, "below_conduction_edge_in_hse06_ev": {"mean": 1.14, "standard_deviation": 0.14, "sites": 6}, "above_valence_edge_by_site_in_hse06_ev": [4.66, 4.39, 3.96, 4.58, 3.8, 4.51]}, {"from_charge": "0", "to_charge": "+1", "above_valence_edge_in_hse06_ev": {"mean": 1.77, "standard_deviation": 0.32, "sites": 6}, "below_conduction_edge_in_hse06_ev": {"mean": 3.68, "standard_deviation": 0.27, "sites": 6}, "above_valence_edge_by_site_in_hse06_ev": [2.35, 1.56, 1.6, 1.49, 1.72, 1.91]}, {"from_charge": "0", "to_charge": "−1", "above_valence_edge_in_hse06_ev": {"mean": 5.77, "standard_deviation": 0.15, "sites": 6}, "below_conduction_edge_in_hse06_ev": {"mean": -0.32, "standard_deviation": 0.26, "sites": 6}, "above_valence_edge_by_site_in_hse06_ev": [6.05, 5.79, 5.7, 5.71, 5.63, 5.75], "notes_on_hse06": ["At all 6 sites it lies within the conduction band."]}, {"from_charge": "−1", "to_charge": "0", "above_valence_edge_in_hse06_ev": {"mean": 1.21, "standard_deviation": 0.92, "sites": 6}, "below_conduction_edge_in_hse06_ev": {"mean": 4.24, "standard_deviation": 0.59, "sites": 6}, "above_valence_edge_by_site_in_hse06_ev": [2.71, 0.72, 0.67, 1.25, 0.16, 1.79]}], "u_by_charge_in_hse06_ev": {"0": {"mean": 0.86, "standard_deviation": 0.48, "sites": 6}}, "states_in_hse06": [{"charge": "+1", "sites_where_it_is_the_lowest_of_the_charges_tried_somewhere_in_the_gap": 6, "sites_by_unpaired_electrons": {"0": 6}, "bonds_of_the_added_Ta": {"O": {"mean_number": 2.8, "mean_length_angstrom": 1.92}, "N": {"mean_number": 1.8, "mean_length_angstrom": 2.1}}, "formation_energy_in_r2scan_ev": {"mean": -0.2, "standard_deviation": 0.48, "sites": 6}}, {"charge": "0", "sites_by_where_its_carriers_lie": {"on or beside the defect": 6}, "sites_where_it_is_the_lowest_of_the_charges_tried_somewhere_in_the_gap": 6, "sites_by_unpaired_electrons": {"1": 6}, "sites_by_element_with_most_spin": {"Ta": 6}, "spin_on_the_added_Ta_where_the_state_has_unpaired_electrons": {"mean": 0.71, "standard_deviation": 0.03, "sites": 6}, "bonds_of_the_added_Ta": {"O": {"mean_number": 2.8, "mean_length_angstrom": 2.0}, "N": {"mean_number": 1.8, "mean_length_angstrom": 2.13}}, "formation_energy_in_r2scan_ev": {"mean": 2.24, "standard_deviation": 0.48, "sites": 6}}, {"charge": "−1", "sites_by_where_its_carriers_lie": {"on or beside the defect": 6}, "sites_where_it_is_the_lowest_of_the_charges_tried_somewhere_in_the_gap": 6, "sites_by_unpaired_electrons": {"0": 6}, "bonds_of_the_added_Ta": {"O": {"mean_number": 2.7, "mean_length_angstrom": 1.95}, "N": {"mean_number": 1.5, "mean_length_angstrom": 2.02}, "Si": {"mean_number": 0.7, "mean_length_angstrom": 2.64}}, "formation_energy_in_r2scan_ev": {"mean": 5.38, "standard_deviation": 1.02, "sites": 6}}], "film": {"cells": 6, "atoms_in_a_cell": {"N": 20, "O": 50, "Si": 40}, "atoms_of_all_its_cells_by_number_of_bonds_in_r2scan": {"N": {"2": 3, "3": 117}, "O": {"2": 298, "3": 2}, "Si": {"3": 1, "4": 239}}, "density_in_r2scan_rvv10_g_per_cm3": 2.5, "static_dielectric_constant_in_r2scan": 4.69, "electronic_dielectric_constant_in_r2scan": 2.55, "gap_in_hse06_ev": 5.45, "gap_in_r2scan_ev": 4.48, "cells_found_to_trap_one_hole_stably_with_nothing_added_in_hse06": "6 of 6", "level_of_that_hole_above_valence_edge_in_hse06_ev": {"mean": 0.21, "standard_deviation": 0.18, "sites": 6}, "cells_found_to_trap_one_electron_stably_with_nothing_added_in_hse06": "6 of 6", "level_of_that_electron_above_valence_edge_in_hse06_ev": {"mean": 4.62, "standard_deviation": 0.86, "sites": 6}}, "notes_on_the_results": {"warnings": ["HSE06 often shares a hole between two O in silica, as at five of our six sites of Al there, where spin resonance finds it on one."]}, "run_times": ["a batch of r²SCAN relaxations in our DFT code, 74 runs (110 atoms): 12 to 545 s each on 16 vCPUs (AMD EPYC).", "a batch of r²SCAN single points in our DFT code, 6 runs (110 atoms): 8 to 16 s each on 16 vCPUs (AMD EPYC).", "a batch of HSE06 relaxations in our DFT code, 30 runs (110 atoms): 51 to 683 s each on 16 vCPUs (AMD EPYC).", "a batch of HSE06 single points in our DFT code, 12 runs (110 atoms): 26 to 744 s each on 16 vCPUs (AMD EPYC)."]}